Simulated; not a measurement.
{"formula": "LaZr3N4", "space_group": "P6_3/mmc", "property": "orbital make-up of the electronic states", "method": {"name": "r²SCAN, with Löwdin's projections of the states", "program": "our DFT code", "known_error": "In our tests on 61 crystals, our DFT code and VASP agreed within 0.05 eV on a centre and 1 point on a share nine times in ten, but another choice of orbitals often changes a share by 10 to 60% of itself, and typically moves a centre by 0.1 eV, or by 0.3 for an early metal's d and 0.7 for a metal's p."}, "notes": ["Our DFT code projects the states on free atoms' orbitals, made orthogonal by Löwdin's method, and our own script averages over energy, so counts and shares are approximate.", "A shell's centre is the mean energy of the middle 80% of its filled states, over all its element's atoms, and its marks are the means around their 10% and 90% points. Its count includes its share of the bonds, so a formally empty shell has one too.", "What a shell has below the lowest energy that is counted, as in the 2s bands of N, O and F, is left out, so its count can be short.", "Energies are from the Fermi level, and states are counted down to −12 eV. A shell may have gaps between its marks, so its centre is a mean and needn't be a level. Weight in a distant band can pull a mark far out, and the centre too.", "Densities of states are of both spins, and are converged to about 5%, except beside narrow peaks and in dips. Those at the Fermi level are averaged over about 0.1 eV, so beside a steep edge they take in its tail.", "The rest of the states lies in shells that aren't named, such as most elements' outer s, or in no orbital, as between the atoms. Most metals' empty p shells aren't projected on, so their neighbours' counts and shares take in part of that weight.", "The d shell of La is wide enough to take in part of the neighbours' states, so its weight in the filled states and at the Fermi level can be too high.", "The f shell of La is empty in the free atom, so its count is mixed in from other states, and its weight in the filled states and at the Fermi level depends much on the projection."], "values": {"filled_shells": {"La 5d": {"electrons_per_atom": 1.7, "centre_eV": -3.26, "lower_mark_eV": -5.3, "upper_mark_eV": -0.3}, "La 4f": {"electrons_per_atom": 0.3, "centre_eV": -2.53, "lower_mark_eV": -4.7, "upper_mark_eV": -0.2}, "Zr 4d": {"electrons_per_atom": 2.3, "centre_eV": -4.19, "lower_mark_eV": -6.3, "upper_mark_eV": -0.6}, "N 2p": {"electrons_per_atom": 4.1, "centre_eV": -4.64, "lower_mark_eV": -6.2, "upper_mark_eV": -3.2}}, "states_at_the_fermi_level_per_eV_per_atom": 0.31, "mean_states_per_eV_per_atom_in_ranges_from_the_fermi_level": {"−1.5 to 0 eV": 0.21, "−0.3 to 0 eV": 0.3, "0 to 0.3 eV": 0.35, "0 to 1.5 eV": 0.41}, "shares_at_the_fermi_level_percent": {"Zr 4d": 57, "La 5d": 18, "N 2p": 15, "La 4f": 5, "the rest": 5}, "states_at_the_fermi_level_per_eV_per_atom_of_its_element": {"La 5d": 0.44, "La 4f": 0.13, "Zr 4d": 0.46, "N 2p": 0.089}}, "structure": {"cell": {"a": 3.302, "c": 22.468}, "sites": [["La", "2c", "1/3", "2/3", 0.25], ["Zr", "2a", 0, 0, 0], ["Zr", "4f", "1/3", "2/3", 0.6179], ["N", "4e", 0, 0, 0.1709], ["N", "4f", "1/3", "2/3", 0.058]], "relaxed_in": "r²SCAN", "starting_structure": "a calculated one from the Alexandria database"}, "ground_state": {"method": "r²SCAN", "program": "our DFT code", "energy_above_hull_meV_per_atom": 21, "magnetic_order": "none"}, "notes_on_the_results": {"notes": ["Within 1.5 eV of the Fermi level the density of states, per eV and atom and averaged over about 0.1 eV, is highest (0.52) at +1.25 eV. Within 1.5 eV of the Fermi level it is lowest (0.11) at the lower end of that range."]}, "run_times": {"this_property": ["Our DFT code, r²SCAN single point with density of states (16 atoms, 432 k-points, 1,587-point k-mesh for the density of states): 18 s on 16 vCPUs (AMD EPYC)."]}}